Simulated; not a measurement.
{"material": "amorphous Ta₉₅Si₅ oxide", "nominal_atomic_percent": {"O": 71.22, "Si": 1.44, "Ta": 27.34}, "how_its_cells_were_made": "The learned potential PET-MAD-S 1.6 cooled 6 melts of about 100 atoms (starting temperature 4300 to 4500 K) at 94 to 99 K/ps, with its pressure corrected to DFT's, to 45% of their starting temperature, and then to 300 K in a few ps. VASP, in r²SCAN+rVV10 without spin, then relaxed each glass's atoms and volume at 0 K. Springs kept the hot anions from pairing. So fast a quench leaves more disorder than a real glass has, and the composition may really crystallise or unmix.", "cells": 6, "density": {"method": "The volume that VASP's r²SCAN+rVV10 gave after the learned potential's quench.", "known_error": "It was 4% from the measured density (root mean square) in 45 oxide glasses and dense films.", "g_per_cm3": 7.21}, "thermal_conductivity": {"method": "Calculated by the harmonic theory of Allen and Feldman, in r²SCAN+rVV10 without spin, by our plane-wave PAW DFT code. That relaxed each cell's atoms again at its volume, to 0.003 eV/Å, and found its force constants by perturbation theory, at 500 eV and Γ. They were interpolated to 4×4×4 wavevectors, with the long-ranged forces of the Born charges. A mode's diffusivity sums its couplings to the others by the heat flux, and we gave that sum's delta function a Gaussian's standard deviation of 1.1 to 1.2 meV, which is four spacings of the lower half of the modes. The modes have Bose–Einstein statistics, and the structure is frozen at every temperature. Anharmonicity, the long free paths of sound waves, any electrons' heat and a film's interfaces are left out.", "known_error": "It usually reads low, and it failed its check on films. For about 55 bulk oxide glasses at room temperature, it gave a median 0.8 of the measured value, and 0.65 to 1.1 for eight in ten. About a quarter of those were measured as diffusivities, which we multiplied by our own heat capacities. For 19 oxide and nitride films the median was 0.8 too, but that range was 0.5 to 1.6, and it predicted the changes between one laboratory's films no better than assuming none. In–Zn and In–Ga–Zn oxides read 0.45 to 0.75, and no oxide of Hf or Zr could be checked. Other temperatures are nearly unchecked, and the cold values can be much lower still, as Si₃N₄'s was at 100 K.", "numerical_tests": "In tests on three to fourteen oxide cells each, other k-points, a higher cutoff or HSE06 moved the value at 300 K by under 2%. Twice the atoms moved Al₂O₃'s by 2%, and SiO₂'s by −1 ± 8%. VASP's force constants, with our own sum, agreed within 3% in two cells.", "at_300_k_w_per_m_k": 0.635, "its_standard_error_over_the_cells": 0.01, "by_cell_at_300_k_w_per_m_k": {"1": 0.624, "2": 0.631, "3": 0.637, "4": 0.62, "5": 0.703, "6": 0.595}, "thermal_diffusivity_at_300_k_mm2_per_s": 0.296, "by_temperature_w_per_m_k": {"100 K": 0.345, "150 K": 0.455, "200 K": 0.533, "250 K": 0.591, "300 K": 0.635, "400 K": 0.693, "500 K": 0.728, "600 K": 0.75}}, "minimum_thermal_conductivity": {"method": "Cahill and Pohl's formula, for comparison, with the speeds of sound from Voigt's averages of VASP's r²SCAN+rVV10 elastic constants. For those a learned potential proposed how the ions follow a strain.", "known_error": "For about 75 oxides and nitrides, the value at 300 K was a median 1.0 times the measured one, and 0.7 to 1.6 for eight in ten. Such cells' Young's moduli average about a fifth under the measured ones, so the speeds are probably a tenth low.", "longitudinal_and_transverse_speeds_km_per_s": [3.86, 2.22], "at_300_k_w_per_m_k": 0.74, "at_high_temperature_w_per_m_k": 0.79}, "thermodynamics": {"method": "Our harmonic sums over the same r²SCAN+rVV10 modes of our DFT code, at constant volume.", "known_error": "They weren't checked against measurements. They leave out anharmonicity, expansion, the glass transition and the configurational entropy.", "heat_capacity_j_per_g_k": {"100 K": 0.13, "150 K": 0.189, "200 K": 0.235, "250 K": 0.27, "300 K": 0.297, "400 K": 0.333, "500 K": 0.355, "600 K": 0.369}, "vibrational_entropy_at_300_k_j_per_k_and_mole_of_atoms": 20.3, "zero_point_energy_mev_per_atom": 73.0}, "vibrations": {"method": "Our sums over the same harmonic r²SCAN+rVV10 modes and Allen–Feldman diffusivities of our DFT code, with the cells pooled. A participation ratio is 1 where all atoms share a mode's energy equally.", "known_error": "They weren't checked against measurements. In four cells of various glasses, VASP's wavenumbers agreed within about 5 cm⁻¹ (root mean square). So small a cell describes the lowest band poorly, and overstates a localised mode's participation ratio.", "columns": ["per cent of the modes", "their mean diffusivity in mm²/s", "per cent of the conductivity at 300 K", "their mean participation ratio at Γ", "per cent of the infrared intensity at Γ, by the Born charges of every cell"], "by_wavenumber_per_cm": {"0 to 100": [11.5, 0.506, 26.6, 0.25, 0.6], "100 to 200": [17.4, 0.323, 24.8, 0.36, 4.1], "200 to 300": [15.8, 0.279, 18.0, 0.38, 11.2], "300 to 400": [13.5, 0.256, 12.7, 0.33, 12.3], "400 to 500": [11.8, 0.169, 6.4, 0.23, 9.7], "500 to 600": [7.2, 0.148, 2.8, 0.16, 15.2], "600 to 700": [8.8, 0.212, 4.0, 0.2, 28.3], "700 to 800": [4.1, 0.211, 1.5, 0.17, 9.7], "800 to 900": [3.9, 0.382, 2.0, 0.22, 3.9], "900 to 1000": [4.7, 0.229, 1.1, 0.15, 3.5], "1000 to 1100": [1.4, 0.073, 0.1, 0.07, 1.3], "1100 to 1200": [0.1, 0.048, 0.0, 0.03, 0.2]}}, "dielectric_response": {"method": "Perturbation theory in r²SCAN+rVV10 by our DFT code, on a shifted 2×2×2 mesh, with the ions' part from the harmonic modes at Γ. One soft mode can dominate that part in a cell, so these are medians over every cell.", "known_error": "These weren't themselves checked against measurements. In 356 oxide cells both constants were a median 2% above those of a method in VASP, whose static constant erred by about 25% against measured oxides. That one was 1.6 to 1.8 times too high for five of nine films with much La or Zr, and only 0.4 to 0.6 of the four highest measured constants, those of Nb₂O₅, SrTa₂O₆, LaLuO₃ and a bismuth borate.", "electronic_dielectric_constant": 4.15, "static_dielectric_constant": 18.4, "mean_born_charges_e": {"O": -2.45, "Si": 4.15, "Ta": 6.19}}, "run_times": ["r²SCAN+rVV10 relaxation, perturbation theory with a field and Allen–Feldman sums in our DFT code, 6 runs (97 to 101 atoms): 437 to 750 s each on 16 vCPUs (AMD EPYC)."]}